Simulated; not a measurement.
{"formula": "C12H6N18ORb2", "space_group": "C2/c", "property": "orbital make-up of the electronic states", "method": {"name": "r²SCAN+rVV10, with Löwdin's projections of the states", "program": "our DFT code", "known_error": "In our tests on 61 crystals, our DFT code and VASP agreed within 0.05 eV on a centre and 1 point on a share nine times in ten, but another choice of orbitals often changes a share by 10 to 60% of itself, and typically moves a centre by 0.1 eV, or by 0.3 for an early metal's d and 0.7 for a metal's p."}, "notes": ["Our DFT code projects the states on free atoms' orbitals, made orthogonal by Löwdin's method, and our own script averages over energy, so counts and shares are approximate.", "A shell's centre is the mean energy of the middle 80% of its filled states, over all its element's atoms, and its marks are the means around their 10% and 90% points. Its count includes its share of the bonds, so a formally empty shell has one too.", "What a shell has below the lowest energy that is counted, as in the 2s bands of N, O and F, is left out, so its count can be short.", "Energies are from the valence-band top, and states are counted down to −12 eV, or −17 for Rb 4p. A shell may have gaps between its marks, so its centre is a mean and needn't be a level. Weight in a distant band can pull a mark far out, and the centre too.", "The shares of the highest filled and the lowest empty state are means over any states that are degenerate with them. Those within 0.3 eV can differ, since a flatter band nearby can outweigh that state.", "The rest of the states lies in shells that aren't named, such as most elements' outer s, or in no orbital, as between the atoms. Most metals' empty p shells aren't projected on, so their neighbours' counts and shares take in part of that weight.", "These states are calculated without spin–orbit coupling, which would split Rb 4p.", "The remaining notes are on the crystal's structure and ground state.", "The gap in r²SCAN+rVV10 is typically 20 to 30% too narrow, by our tests."], "values": {"filled_shells": {"Rb 4p": {"electrons_per_atom": 6.0, "centre_eV": -8.3, "lower_mark_eV": -8.4, "upper_mark_eV": -8.0}, "C 2p": {"electrons_per_atom": 1.9, "centre_eV": -5.26, "lower_mark_eV": -9.5, "upper_mark_eV": -2.1}, "O 2p": {"electrons_per_atom": 5.1, "centre_eV": -3.13, "lower_mark_eV": -6.8, "upper_mark_eV": -1.0}, "N 2p": {"electrons_per_atom": 3.6, "centre_eV": -3.53, "lower_mark_eV": -8.9, "upper_mark_eV": -0.5}, "H 1s": {"electrons_per_atom": 0.4, "centre_eV": -7.79, "lower_mark_eV": -9.8, "upper_mark_eV": -5.3}}, "shares_within_0.3_eV_of_the_valence_band_top_percent": {"N 2p": 94, "C 2p": 3, "O 2p": 1, "the rest": 2}, "shares_within_0.3_eV_of_the_conduction_band_bottom_percent": {"C 2p": 55, "N 2p": 40, "the rest": 5}, "shares_of_the_highest_filled_state_percent": {"N 2p": 95, "C 2p": 3, "O 2p": 1, "the rest": 2}, "shares_of_the_lowest_empty_state_percent": {"C 2p": 55, "N 2p": 38, "the rest": 6}}, "structure": {"cell": {"a": 19.989, "b": 5.003, "c": 21.23, "beta": 110.49}, "sites": [["Rb", "8f", 0.0928, 0.1686, 0.2175], ["C", "8f", 0.0206, 0.2833, 0.4528], ["C", "8f", 0.1222, 0.0703, 0.881], ["C", "8f", 0.1393, 0.3385, 0.5159], ["C", "8f", 0.2115, 0.102, 0.6135], ["C", "8f", 0.2289, 0.3646, 0.7949], ["C", "8f", 0.2382, 0.0577, 0.426], ["O", "4e", 0, 0.53, 0.25], ["N", "8f", 0.0378, 0.2021, 0.0643], ["N", "8f", 0.0639, 0.0567, 0.8426], ["N", "8f", 0.0819, 0.3973, 0.465], ["N", "8f", 0.1469, 0.1451, 0.5623], ["N", "8f", 0.1791, 0.3206, 0.747], ["N", "8f", 0.185, 0.1008, 0.9274], ["N", "8f", 0.1984, 0.4848, 0.5226], ["N", "8f", 0.2123, 0.0996, 0.1537], ["N", "8f", 0.2314, 0.2454, 0.3801], ["H", "8f", 0.0253, 0.3481, 0.7863], ["H", "8f", 0.1043, 0.0204, 0.5604], ["H", "8f", 0.1938, 0.365, 0.9873]], "relaxed_in": "r²SCAN+rVV10", "starting_structure": "a measured one from the Crystallography Open Database"}, "ground_state": {"method": "r²SCAN+rVV10", "program": "our DFT code", "energy_above_hull_meV_per_atom": 141, "magnetic_order": "none"}, "notes_on_the_results": {"notes": ["The highest energy at which Rb 4p holds most of the states is −8.17 eV, and the next band begins 0.05 eV above that."]}, "run_times": {"this_property": ["Our DFT code, r²SCAN+rVV10 single point with density of states (78 atoms, 6×6×6 k-mesh, 12×12×12 k-mesh for the density of states): 33 min on 16 vCPUs (AMD EPYC)."]}}